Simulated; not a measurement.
{"material": "amorphous SiO₂/largely crystalline HfO₂ with an oxide layer of 75% Al and 25% Ga", "family": "dipole layers between amorphous silica and largely crystalline hafnia", "design": {"dopant": "Ga", "codopant": "Al", "share": 75}, "added_cations_1e14_per_cm2": {"Al": 5.44, "Ga": 1.81}, "method": "Learned potentials made this structure. NEP89 quenched the two films, and PET-MAD relaxed them, and then, with every mass set to 25 u, melted the middle of the stack at 5000 K, held it at 3200 K for 4.5 ps, cooled it to 1400 K in 9 ps and then to 100 K, and relaxed it. r²SCAN at 500 eV (PAW, Γ point, dipole correction) then relaxed it for up to 12 steps, towards 0.12 eV/Å. Atoms tagged 0 stayed where the potentials put them, and those tagged 2 moved as one body. The undoped stacks' and crystalline oxides' values were calculated beforehand in the DFT code, with the same PAW files. A threshold shift is the vacuum step of a blank, which is the same stack with a layer of HfO₂, less this stack's.", "check_against_measurements": "This method missed its check: for six elements, differences between mean shifts were 0.32 V off, where 0.25 was allowed and predicting no change gives 0.44. That supports a large change's direction, and not its size. The other quantities are unchecked. Measured with Al alone, in other stacks: +40 mV for each 10¹⁴/cm² (Suarez-Segovia et al., IEEE Electron Device Letters), and +0.12 V for 0.56 nm of its oxide (Zheng et al., IEEE Transactions on Electron Devices, 2022). No measured shift was compared for Ga.", "limits": "There is no silicon channel, gate metal or fixed charge, and the layer was put at the interface by hand. The potentials have no explicit long-range electrostatics. PET-MAD's energies favour large dipoles more than r²SCAN's do, so it probably exaggerates differences between layers. The slab's free faces can set its gap. The melt's height is fixed by an assumed volume for each oxide, which the added thickness mostly repeats.", "note": "This is one small glass. Its step scatters from glass to glass by 0.6 to 1.2 V, depending on the layer, so only the mean of many is a prediction. A state's shares are as the DFT code divides it among the atoms, and another division would give other shares.", "zero_of_the_shifts": "The blank only adds HfO₂ to HfO₂, which should shift nothing, yet its vacuum step lies 0.26 ± 0.05 V from that of the stack with no layer, for an unknown cause. So the zero of these shifts is unsure by about that much, and those from the blank were mostly more negative than the measured ones.", "threshold_shift_of_all_cells_V": {"mean": 0.193, "standard_error": 0.076, "cells": 128, "mean_from_the_stack_with_no_layer": 0.458}, "r2SCAN": {"vacuum_step_hafnia_less_silica_eV": -2.166, "slab_gap_eV": 4.158, "highest_filled_state_shares": {"O": 0.95, "Si": 0.03, "Hf": 0.0, "Al": 0.01, "Ga": 0.01}, "lowest_empty_state_shares": {"O": 0.41, "Si": 0.0, "Hf": 0.58, "Al": 0.0, "Ga": 0.01}, "threshold_shift_V": 0.505, "largest_force_left_eV_per_angstrom": 0.106, "dopants": {"Al": {"effective_coordination_number": 4.43, "oxygen_bond_angstrom": 1.828, "share_of_its_oxygens_on_Si": 0.43, "share_of_its_oxygens_on_Hf": 0.57}, "Ga": {"effective_coordination_number": 3.86, "oxygen_bond_angstrom": 1.848, "share_of_its_oxygens_on_Si": 0.5, "share_of_its_oxygens_on_Hf": 0.38}}, "Si_O_Si_bridges": 40, "oxygens_on_one_Si": 16, "O_O_bonds": 0}, "structure_from_the_learned_potentials": {"cell_angstrom": [10.5, 10.5, 29.0], "elements": "O O O O O O Si O O O O Si O Si O O O O O O Si Si O O O Si O O Si Si O O Si O O O Si Si O O O Si O Si O Si O O O O O Si Si Si O O Si Si O Si O Si O Si O O O Si O O O Si O Hf Hf O O Hf O Hf Hf O O Hf O O Hf O O O O O Hf Hf Hf O O O O O O Hf O Hf O O O Hf O Hf O Hf Hf Hf O O Hf O O O O O O Hf O O O O O O O O Hf O O O Hf Hf O O Hf Hf O O O O Al O O O Al O O Al O O Ga Ga O O Al O Al Al", "tags": "01110010100100101010101110010100001011001011010001100111001001001101110112221122112222222111111122212222122211122111112121111222112112212122211111111111111111111111", "positions_angstrom": [[5.513, 0.102, 5.77], [9.446, 0.81, 10.058], [0.01, 7.469, 12.301], [6.305, 7.087, 10.547], [1.048, 9.253, 6.534], [4.401, 6.578, 8.658], [4.314, 3.601, 9.913], [0.268, 1.223, 5.729], [1.3, 7.455, 14.793], [9.171, 1.807, 7.715], [7.974, 6.078, 5.601], [1.312, 7.69, 16.414], [6.774, 4.021, 6.579], [9.333, 6.546, 8.342], [8.213, 10.458, 12.371], [2.059, 8.61, 8.847], [8.905, 8.851, 10.46], [5.366, 3.629, 8.661], [9.51, 6.451, 9.939], [2.837, 3.448, 9.22], [5.164, 7.672, 9.577], [8.251, 4.642, 6.379], [4.09, 4.968, 10.819], [8.22, 6.938, 12.245], [6.075, 2.084, 19.154], [6.03, 10.327, 8.784], [4.247, 4.987, 6.616], [6.787, 0.068, 10.208], [10.263, 1.562, 8.867], [2.524, 8.394, 10.382], [8.074, 7.434, 7.788], [4.642, 2.486, 6.362], [9.298, 1.867, 6.095], [9.106, 3.44, 5.657], [1.936, 9.572, 11.264], [2.879, 0.58, 6.269], [8.347, 10.358, 10.772], [2.698, 5.504, 11.506], [4.71, 0.629, 8.243], [7.489, 8.835, 5.674], [5.698, 1.124, 13.123], [4.408, 0.924, 6.653], [2.176, 6.874, 10.835], [1.548, 1.653, 16.209], [7.22, 0.104, 7.73], [4.456, 1.966, 12.566], [5.75, 8.758, 8.547], [9.016, 5.047, 7.768], [2.831, 7.26, 6.713], [1.654, 1.684, 10.83], [1.535, 0.388, 15.274], [1.318, 0.357, 6.649], [1.547, 7.996, 7.44], [1.559, 3.157, 10.196], [3.08, 5.747, 13.09], [1.568, 4.351, 11.31], [7.268, 7.373, 6.354], [4.265, 6.544, 7.036], [6.13, 8.276, 13.02], [5.257, 3.793, 7.048], [1.049, 0.831, 8.186], [6.574, 6.95, 12.136], [5.643, 7.14, 6.394], [7.098, 10.354, 6.118], [4.662, 2.419, 10.973], [4.138, 8.482, 10.524], [0.276, 7.023, 7.722], [1.801, 0.538, 11.96], [6.069, 5.565, 12.706], [0.2, 3.061, 9.347], [8.124, 0.929, 5.457], [9.375, 7.484, 11.167], [9.006, 2.154, 19.074], [0.372, 1.925, 23.112], [0.373, 7.18, 23.111], [5.625, 3.078, 23.534], [0.617, 1.286, 17.578], [4.017, 1.914, 18.637], [9.126, 8.33, 23.535], [9.124, 9.765, 22.007], [9.301, 2.293, 16.938], [9.28, 10.142, 19.852], [2.118, 8.328, 23.537], [7.372, 7.181, 23.116], [7.372, 0.676, 21.526], [3.872, 0.676, 21.524], [2.123, 4.514, 22.014], [5.623, 8.329, 23.543], [9.123, 5.887, 23.484], [7.743, 3.623, 17.014], [2.398, 5.062, 15.65], [2.064, 4.893, 19.836], [3.938, 5.527, 19.434], [10.365, 8.739, 18.874], [7.472, 0.584, 19.216], [1.45, 7.477, 19.265], [7.376, 3.402, 21.719], [3.873, 5.927, 21.529], [0.376, 5.919, 21.531], [7.866, 0.726, 17.279], [0.374, 3.393, 21.722], [3.872, 7.178, 23.115], [5.62, 0.638, 23.481], [2.122, 9.763, 22.006], [10.46, 4.154, 17.723], [0.373, 8.643, 21.712], [2.125, 5.886, 23.485], [5.624, 4.518, 22.01], [0.909, 9.056, 17.166], [2.99, 8.738, 18.453], [4.34, 7.389, 19.017], [5.622, 9.766, 22.012], [9.126, 4.516, 22.013], [6.949, 5.409, 16.214], [6.264, 7.372, 16.728], [9.117, 4.591, 19.948], [0.608, 1.373, 19.609], [6.481, 9.366, 19.36], [2.121, 3.075, 23.542], [9.583, 8.993, 14.831], [3.873, 3.401, 21.725], [4.149, 4.041, 17.998], [0.52, 6.434, 17.089], [7.282, 7.755, 18.455], [2.919, 7.67, 16.692], [9.122, 0.635, 23.479], [3.874, 8.649, 21.726], [0.372, 0.669, 21.528], [6.847, 9.542, 15.066], [4.623, 6.869, 14.654], [7.372, 5.928, 21.531], [0.615, 2.903, 15.689], [9.588, 7.086, 14.06], [9.123, 3.077, 23.539], [5.621, 5.887, 23.484], [8.637, 8.79, 17.422], [7.373, 1.932, 23.108], [0.238, 5.641, 19.166], [7.372, 8.65, 21.725], [2.121, 0.633, 23.478], [3.872, 1.928, 23.11], [7.426, 3.891, 19.149], [2.351, 2.195, 19.614], [7.2, 5.688, 18.223], [5.319, 4.523, 15.425], [0.478, 0.431, 12.83], [8.352, 9.942, 15.998], [5.654, 4.607, 19.968], [3.063, 2.193, 16.636], [1.557, 10.003, 19.646], [0.02, 0.026, 14.417], [3.912, 0.007, 18.249], [9.282, 0.917, 15.363], [2.898, 6.592, 14.718], [9.212, 7.182, 19.308], [9.961, 5.363, 14.912], [6.677, 10.155, 13.272], [3.728, 3.933, 16.215], [7.611, 6.686, 14.801], [3.172, 0.965, 12.713], [6.132, 7.856, 14.921], [4.246, 3.328, 13.414], [4.759, 4.999, 13.65], [0.592, 4.742, 16.109]]}, "structure_after_r2SCAN": {"cell_angstrom": [10.5, 10.5, 29.0], "elements": "O O O O O O Si O O O O Si O Si O O O O O O Si Si O O O Si O O Si Si O O Si O O O Si Si O O O Si O Si O Si O O O O O Si Si Si O O Si Si O Si O Si O Si O O O Si O O O Si O Hf Hf O O Hf O Hf Hf O O Hf O O Hf O O O O O Hf Hf Hf O O O O O O Hf O Hf O O O Hf O Hf O Hf Hf Hf O O Hf O O O O O O Hf O O O O O O O O Hf O O O Hf Hf O O Hf Hf O O O O Al O O O Al O O Al O O Ga Ga O O Al O Al Al", "tags": "01110010100100101010101110010100001011001011010001100111001001001101110112221122112222222111111122212222122211122111112121111222112112212122211111111111111111111111", "positions_angstrom": [[5.513, 0.102, 5.77], [9.445, 0.819, 10.059], [-0.021, 7.546, 12.276], [6.295, 7.08, 10.539], [1.048, 9.253, 6.534], [4.401, 6.578, 8.658], [4.309, 3.62, 9.907], [0.268, 1.223, 5.729], [1.235, 7.544, 14.742], [9.171, 1.807, 7.715], [7.974, 6.078, 5.601], [1.232, 7.801, 16.358], [6.774, 4.021, 6.579], [9.333, 6.546, 8.342], [8.2, 10.492, 12.361], [2.059, 8.61, 8.847], [8.849, 8.869, 10.438], [5.366, 3.629, 8.661], [9.488, 6.465, 9.942], [2.837, 3.448, 9.22], [5.157, 7.676, 9.571], [8.251, 4.642, 6.379], [4.075, 4.989, 10.82], [8.197, 6.968, 12.234], [5.958, 2.209, 19.093], [6.03, 10.327, 8.784], [4.247, 4.987, 6.616], [6.767, 0.091, 10.212], [10.263, 1.562, 8.867], [2.52, 8.408, 10.381], [8.074, 7.434, 7.788], [4.642, 2.486, 6.362], [9.298, 1.867, 6.095], [9.106, 3.44, 5.657], [1.952, 9.592, 11.273], [2.879, 0.58, 6.269], [8.33, 10.385, 10.761], [2.676, 5.524, 11.492], [4.71, 0.629, 8.243], [7.489, 8.835, 5.674], [5.683, 1.195, 13.126], [4.408, 0.924, 6.653], [2.148, 6.892, 10.831], [1.444, 1.752, 16.167], [7.22, 0.104, 7.73], [4.425, 2.012, 12.568], [5.75, 8.758, 8.547], [9.016, 5.047, 7.768], [2.831, 7.26, 6.713], [1.666, 1.696, 10.814], [1.45, 0.48, 15.245], [1.318, 0.357, 6.649], [1.547, 7.996, 7.44], [1.554, 3.167, 10.187], [3.045, 5.79, 13.078], [1.557, 4.361, 11.303], [7.268, 7.373, 6.354], [4.265, 6.544, 7.036], [6.107, 8.331, 12.973], [5.257, 3.793, 7.048], [1.049, 0.831, 8.186], [6.551, 6.983, 12.128], [5.643, 7.14, 6.394], [7.098, 10.354, 6.118], [4.644, 2.45, 10.981], [4.133, 8.478, 10.526], [0.276, 7.023, 7.722], [1.797, 0.56, 11.95], [6.044, 5.617, 12.742], [0.195, 3.064, 9.346], [8.124, 0.929, 5.457], [9.342, 7.517, 11.146], [8.873, 2.298, 19.006], [0.25, 2.092, 23.052], [0.251, 7.347, 23.051], [5.503, 3.245, 23.474], [0.494, 1.398, 17.523], [3.885, 2.04, 18.626], [9.005, 8.497, 23.475], [9.002, 9.932, 21.947], [9.192, 2.418, 16.857], [9.185, 10.308, 19.79], [1.996, 8.494, 23.477], [7.25, 7.348, 23.056], [7.25, 0.843, 21.466], [3.75, 0.843, 21.464], [2.001, 4.681, 21.954], [5.501, 8.496, 23.483], [9.001, 6.054, 23.424], [7.638, 3.741, 16.959], [2.319, 5.17, 15.628], [1.944, 5.032, 19.787], [3.817, 5.669, 19.374], [10.26, 8.876, 18.821], [7.361, 0.719, 19.129], [1.337, 7.602, 19.209], [7.254, 3.569, 21.659], [3.751, 6.094, 21.469], [0.254, 6.086, 21.471], [7.765, 0.856, 17.197], [0.252, 3.56, 21.662], [3.75, 7.345, 23.055], [5.498, 0.805, 23.421], [2.0, 9.93, 21.946], [10.365, 4.266, 17.668], [0.251, 8.81, 21.652], [2.004, 6.052, 23.425], [5.502, 4.685, 21.95], [0.847, 9.167, 17.128], [2.869, 8.871, 18.396], [4.232, 7.525, 18.962], [5.5, 9.933, 21.952], [9.005, 4.683, 21.953], [6.875, 5.528, 16.172], [6.179, 7.489, 16.69], [9.008, 4.73, 19.889], [0.46, 1.507, 19.548], [6.387, 9.499, 19.3], [1.999, 3.242, 23.482], [9.521, 9.079, 14.812], [3.751, 3.568, 21.665], [4.021, 4.154, 17.968], [0.426, 6.553, 17.03], [7.183, 7.879, 18.404], [2.837, 7.772, 16.64], [9.0, 0.802, 23.419], [3.752, 8.816, 21.666], [0.25, 0.836, 21.468], [6.771, 9.634, 15.026], [4.562, 6.978, 14.622], [7.25, 6.095, 21.471], [0.539, 3.012, 15.637], [9.537, 7.166, 14.023], [9.001, 3.244, 23.479], [5.499, 6.054, 23.424], [8.543, 8.928, 17.383], [7.251, 2.099, 23.048], [0.129, 5.773, 19.1], [7.25, 8.816, 21.665], [2.0, 0.8, 23.418], [3.75, 2.095, 23.05], [7.316, 4.016, 19.1], [2.206, 2.313, 19.581], [7.126, 5.808, 18.17], [5.228, 4.618, 15.42], [0.458, 0.474, 12.797], [8.271, 10.051, 15.94], [5.539, 4.766, 19.911], [2.953, 2.29, 16.622], [1.436, 10.129, 19.598], [-0.052, 0.104, 14.372], [3.794, 0.141, 18.232], [9.209, 1.015, 15.296], [2.844, 6.692, 14.687], [9.111, 7.323, 19.264], [9.877, 5.433, 14.862], [6.64, 10.212, 13.22], [3.633, 4.019, 16.178], [7.564, 6.808, 14.791], [3.153, 0.997, 12.726], [6.067, 7.956, 14.88], [4.196, 3.373, 13.418], [4.703, 5.049, 13.634], [0.517, 4.846, 16.06]]}, "run_times": ["melt and quench of 2 cells with the learned potential PET-MAD, 64 runs (164 atoms): 2,020 to 6,448 s each on 4 vCPUs (AMD EPYC, Intel Xeon).", "r²SCAN relaxation, 128 runs (164 atoms): 102 to 666 s each on 16 vCPUs (AMD EPYC, Intel Xeon).", "HSE06 single point, 4 runs (164 atoms): 408 to 1,128 s each on 16 vCPUs (AMD EPYC, Intel Xeon)."]}